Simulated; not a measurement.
{"formula": "Sc5TaIr6", "space_group": "Immm", "property": "orbital make-up of the electronic states", "method": {"name": "r²SCAN, with Löwdin's projections of the states", "program": "our DFT code", "known_error": "In our tests on 61 crystals, our DFT code and VASP agreed within 0.05 eV on a centre and 1 point on a share nine times in ten, but another choice of orbitals often changes a share by 10 to 60% of itself, and typically moves a centre by 0.1 eV, or by 0.3 for an early metal's d and 0.7 for a metal's p."}, "notes": ["Our DFT code projects the states on free atoms' orbitals, made orthogonal by Löwdin's method, and our own script averages over energy, so counts and shares are approximate.", "A shell's centre is the mean energy of the middle 80% of its filled states, over all its element's atoms, and its marks are the means around their 10% and 90% points. Its count includes its share of the bonds, so a formally empty shell has one too.", "Energies are from the Fermi level, and states are counted down to −12 eV, or −17 for Sc 3d and Ta 5d. A shell may have gaps between its marks, so its centre is a mean and needn't be a level. Weight in a distant band can pull a mark far out, and the centre too.", "Densities of states are of both spins, and are converged to about 5%, except beside narrow peaks and in dips. Those at the Fermi level are averaged over about 0.1 eV, so beside a steep edge they take in its tail.", "The rest of the states lies in shells that aren't named, such as most elements' outer s, or in no orbital, as between the atoms. Most metals' empty p shells aren't projected on, so their neighbours' counts and shares take in part of that weight.", "The d shell of Sc is wide enough to take in part of the neighbours' states, so its weight in the filled states and at the Fermi level can be too high.", "These states are calculated without spin–orbit coupling, which would split Ir 5d and Ta 5d."], "structure": {"cell": {"a": 4.41, "b": 6.851, "c": 13.183}, "sites": [["Sc", "2a", 0, 0, 0], ["Sc", "4i", 0, 0, 0.3279], ["Sc", "4j", 0.5, 0, 0.1629], ["Ta", "2d", 0.5, 0, 0.5], ["Ir", "4h", 0, 0.2315, 0.5], ["Ir", "8l", 0, 0.2587, 0.1631]], "relaxed_in": "r²SCAN", "starting_structure": "a calculated one from the Alexandria database"}, "values": {"filled_shells": {"Sc 3d": {"electrons_per_atom": 1.9, "centre_eV": -3.17, "lower_mark_eV": -5.3, "upper_mark_eV": -1.0}, "Ta 5d": {"electrons_per_atom": 3.8, "centre_eV": -4.05, "lower_mark_eV": -5.7, "upper_mark_eV": -1.3}, "Ir 5d": {"electrons_per_atom": 8.0, "centre_eV": -3.39, "lower_mark_eV": -5.0, "upper_mark_eV": -1.9}}, "states_at_the_fermi_level_per_eV_per_atom": 0.29, "mean_states_per_eV_per_atom_in_ranges_from_the_fermi_level": {"−1.5 to 0 eV": 0.33, "−0.3 to 0 eV": 0.27, "0 to 0.3 eV": 0.4, "0 to 1.5 eV": 0.89}, "shares_at_the_fermi_level_percent": {"Ir 5d": 35, "Sc 3d": 31, "Ta 5d": 12, "the rest": 23}, "states_at_the_fermi_level_per_eV_per_atom_of_its_element": {"Sc 3d": 0.21, "Ta 5d": 0.41, "Ir 5d": 0.2}}, "ground_state": {"method": "r²SCAN", "program": "our DFT code", "energy_above_hull_meV_per_atom": 28, "magnetic_order": "none"}, "notes_on_the_results": {"notes": ["Within 1.5 eV of the Fermi level the density of states, per eV and atom and averaged over about 0.1 eV, is highest (1.33) at the upper end of that range. Within 1.5 eV of the Fermi level it is lowest (0.26) at −0.30 eV."]}, "run_times": {"this_property": ["Our DFT code, r²SCAN single point with density of states (12 atoms, 9×9×9 k-mesh, 16×16×16 k-mesh for the density of states): 63 s on 16 vCPUs (AMD EPYC)."]}}